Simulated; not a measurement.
{"series": "Core levels of the products of the adsorption of HCOOH on the close-packed faces of bare metals", "what_changes": "the metal", "about": "These values are gathered from the members' own records, and the series may have further members that aren't given here. A pair of members is compared in the methods that have both. The methods disagree on it if two put it in opposite orders, each by more than any stated margin, and it's otherwise too close to tell if one is within that margin. Signs are counted likewise. A percentage is null where the mean size is within the margin. Agreement between methods doesn't show that they're right.", "quantities": [{"quantity": "O 1s binding energy from the Fermi level, in eV", "methods_and_checks": ["Plane-wave PAW DFT in VASP 6.6.1, as the difference of total energies with and without a core hole, corrected on a surface for the hole's periodic images. Each functional takes the same structure, which r²SCAN+rVV10 in our DFT code relaxed, mostly from a learned potential's proposal. Each element's binding energies are tied to one measured line, so the functionals' agreement on their size shows little, and it's their changes between members that test them. The runs have a frozen core, and on our test molecules r²SCAN's 2p shifts of Al, Si, P and S were on average 6 to 7% larger than all-electron PySCF's, by up to 0.6 eV, and some metals' were off by as large a share or more. A small shift whose initial- and final-state parts nearly cancel can be off by a larger one. A member with unlike atoms of an element gives the sort that its note names. Unless the quantity names an element, that atom can be of another element from one member to the next, as the one that binds comes first. Outside metals each face has its own zero, its vacuum level, so a change of binding energy between faces includes that of their potentials, and spectra wouldn't show it as it stands. Members can differ in their site and coverage, and their own records have the known errors."], "members": [{"member": "bare Ti(0001)", "note": "1s of O in CHO2, bonded to C, and to 3 Ti of the surface; its sort is unchecked against measurements", "r²SCAN": 532.17, "RPBE": 532.14, "PBEsol": 532.34}, {"member": "bare Ru(0001)", "note": "1s of O in CHO2, bonded to C, and to Ru of the surface", "r²SCAN": 531.06, "RPBE": 531.06, "PBEsol": 531.19}, {"member": "bare Rh(111)", "note": "1s of O in CHO2, bonded to C, and to Rh of the surface", "r²SCAN": 530.94, "RPBE": 530.95, "PBEsol": 531.05}], "agreement": {"margin": 0.1, "all methods": {"on_each_member's_sign": {"agree": 3, "disagree": 0}, "on_each_pair's_order": {"agree": 3, "disagree": 0}}, "RPBE against r²SCAN": {"on_each_member's_sign": {"agree": 3, "disagree": 0}, "on_each_pair's_order": {"agree": 3, "disagree": 0}, "mean_difference": -0.00667, "mean_absolute_difference_as_percent_of_the_mean_size": 0.0, "mean_absolute_difference_in_changes_between_members_as_percent_of_their_mean_size": 3.3}, "PBEsol against r²SCAN": {"on_each_member's_sign": {"agree": 3, "disagree": 0}, "on_each_pair's_order": {"agree": 3, "disagree": 0}, "mean_difference": 0.137, "mean_absolute_difference_as_percent_of_the_mean_size": 0.0, "mean_absolute_difference_in_changes_between_members_as_percent_of_their_mean_size": 4.9}}}, {"quantity": "shift from free HCOOH's O bonded to C, in eV", "methods_and_checks": ["Plane-wave PAW DFT in VASP 6.6.1, as the difference of total energies with and without a core hole, corrected on a surface for the hole's periodic images. Each functional takes the same structure, which r²SCAN+rVV10 in our DFT code relaxed, mostly from a learned potential's proposal. Each element's binding energies are tied to one measured line, so the functionals' agreement on their size shows little, and it's their changes between members that test them. The runs have a frozen core, and on our test molecules r²SCAN's 2p shifts of Al, Si, P and S were on average 6 to 7% larger than all-electron PySCF's, by up to 0.6 eV, and some metals' were off by as large a share or more. A small shift whose initial- and final-state parts nearly cancel can be off by a larger one. A member with unlike atoms of an element gives the sort that its note names. Unless the quantity names an element, that atom can be of another element from one member to the next, as the one that binds comes first. Outside metals each face has its own zero, its vacuum level, so a change of binding energy between faces includes that of their potentials, and spectra wouldn't show it as it stands. Members can differ in their site and coverage, and their own records have the known errors."], "members": [{"member": "bare Ti(0001)", "note": "1s of O in CHO2, bonded to C, and to 3 Ti of the surface; counted from free HCOOH's O bonded to C; its sort is unchecked against measurements", "RPBE": -2.35, "PBEsol": -2.13}, {"member": "bare Ru(0001)", "note": "1s of O in CHO2, bonded to C, and to Ru of the surface; counted from free HCOOH's O bonded to C", "r²SCAN": -2.77, "RPBE": -2.87, "PBEsol": -2.59}, {"member": "bare Rh(111)", "note": "1s of O in CHO2, bonded to C, and to Rh of the surface; counted from free HCOOH's O bonded to C", "r²SCAN": -2.81, "RPBE": -2.87, "PBEsol": -2.62}]}, {"quantity": "C 1s binding energy from the Fermi level, in eV", "methods_and_checks": ["Plane-wave PAW DFT in VASP 6.6.1, as the difference of total energies with and without a core hole, corrected on a surface for the hole's periodic images. Each functional takes the same structure, which r²SCAN+rVV10 in our DFT code relaxed, mostly from a learned potential's proposal. Each element's binding energies are tied to one measured line, so the functionals' agreement on their size shows little, and it's their changes between members that test them. The runs have a frozen core, and on our test molecules r²SCAN's 2p shifts of Al, Si, P and S were on average 6 to 7% larger than all-electron PySCF's, by up to 0.6 eV, and some metals' were off by as large a share or more. A small shift whose initial- and final-state parts nearly cancel can be off by a larger one. A member with unlike atoms of an element gives the sort that its note names. Unless the quantity names an element, that atom can be of another element from one member to the next, as the one that binds comes first. Outside metals each face has its own zero, its vacuum level, so a change of binding energy between faces includes that of their potentials, and spectra wouldn't show it as it stands. Members can differ in their site and coverage, and their own records have the known errors."], "members": [{"member": "bare Ti(0001)", "note": "1s of C in CHO2, bonded to H and 2 O, and to 2 Ti of the surface; its sort is unchecked against measurements", "r²SCAN": 286.9, "RPBE": 286.83, "PBEsol": 286.97}, {"member": "bare Ru(0001)", "note": "1s of C in CHO2, bonded to 2 O, and to Ru of the surface", "r²SCAN": 286.68, "RPBE": 286.56, "PBEsol": 286.74}, {"member": "bare Rh(111)", "note": "1s of C in CHO2, bonded to 2 O, and to Rh of the surface", "r²SCAN": 286.85, "RPBE": 286.72, "PBEsol": 286.87}], "agreement": {"margin": 0.1, "all methods": {"on_each_member's_sign": {"agree": 3, "disagree": 0}, "on_each_pair's_order": {"agree": 2, "disagree": 0, "too_close_to_tell": 1}}, "RPBE against r²SCAN": {"on_each_member's_sign": {"agree": 3, "disagree": 0}, "on_each_pair's_order": {"agree": 2, "disagree": 0, "too_close_to_tell": 1}, "mean_difference": -0.107, "mean_absolute_difference_as_percent_of_the_mean_size": 0.0, "mean_absolute_difference_in_changes_between_members_as_percent_of_their_mean_size": 27.3}, "PBEsol against r²SCAN": {"on_each_member's_sign": {"agree": 3, "disagree": 0}, "on_each_pair's_order": {"agree": 2, "disagree": 0, "too_close_to_tell": 1}, "mean_difference": 0.05, "mean_absolute_difference_as_percent_of_the_mean_size": 0.0, "mean_absolute_difference_in_changes_between_members_as_percent_of_their_mean_size": 22.7}}}, {"quantity": "shift from free HCOOH's C bonded to H and 2 O, in eV", "methods_and_checks": ["Plane-wave PAW DFT in VASP 6.6.1, as the difference of total energies with and without a core hole, corrected on a surface for the hole's periodic images. Each functional takes the same structure, which r²SCAN+rVV10 in our DFT code relaxed, mostly from a learned potential's proposal. Each element's binding energies are tied to one measured line, so the functionals' agreement on their size shows little, and it's their changes between members that test them. The runs have a frozen core, and on our test molecules r²SCAN's 2p shifts of Al, Si, P and S were on average 6 to 7% larger than all-electron PySCF's, by up to 0.6 eV, and some metals' were off by as large a share or more. A small shift whose initial- and final-state parts nearly cancel can be off by a larger one. A member with unlike atoms of an element gives the sort that its note names. Unless the quantity names an element, that atom can be of another element from one member to the next, as the one that binds comes first. Outside metals each face has its own zero, its vacuum level, so a change of binding energy between faces includes that of their potentials, and spectra wouldn't show it as it stands. Members can differ in their site and coverage, and their own records have the known errors."], "members": [{"member": "bare Ti(0001)", "note": "1s of C in CHO2, bonded to H and 2 O, and to 2 Ti of the surface; counted from free HCOOH's C bonded to H and 2 O; its sort is unchecked against measurements", "r²SCAN": -4.27, "RPBE": -4.29, "PBEsol": -4.12}, {"member": "bare Ru(0001)", "note": "1s of C in CHO2, bonded to 2 O, and to Ru of the surface; counted from free HCOOH's C bonded to H and 2 O", "r²SCAN": -4.0, "RPBE": -4.0, "PBEsol": -3.67}, {"member": "bare Rh(111)", "note": "1s of C in CHO2, bonded to 2 O, and to Rh of the surface; counted from free HCOOH's C bonded to H and 2 O", "r²SCAN": -3.74, "RPBE": -3.75, "PBEsol": -3.43}], "agreement": {"margin": 0.1, "all methods": {"on_each_member's_sign": {"agree": 3, "disagree": 0}, "on_each_pair's_order": {"agree": 3, "disagree": 0}}, "RPBE against r²SCAN": {"on_each_member's_sign": {"agree": 3, "disagree": 0}, "on_each_pair's_order": {"agree": 3, "disagree": 0}, "mean_difference": -0.01, "mean_absolute_difference_as_percent_of_the_mean_size": 0.2, "mean_absolute_difference_in_changes_between_members_as_percent_of_their_mean_size": 3.8}, "PBEsol against r²SCAN": {"on_each_member's_sign": {"agree": 3, "disagree": 0}, "on_each_pair's_order": {"agree": 3, "disagree": 0}, "mean_difference": 0.263, "mean_absolute_difference_as_percent_of_the_mean_size": 6.6, "mean_absolute_difference_in_changes_between_members_as_percent_of_their_mean_size": 34.0}}}, {"quantity": "shift from the substrate's own line, of a surface atom that the species has changed, in eV", "methods_and_checks": ["Plane-wave PAW DFT in VASP 6.6.1, as the difference of total energies with and without a core hole, corrected on a surface for the hole's periodic images. Each functional takes the same structure, which r²SCAN+rVV10 in our DFT code relaxed, mostly from a learned potential's proposal. Each element's binding energies are tied to one measured line, so the functionals' agreement on their size shows little, and it's their changes between members that test them. The runs have a frozen core, and on our test molecules r²SCAN's 2p shifts of Al, Si, P and S were on average 6 to 7% larger than all-electron PySCF's, by up to 0.6 eV, and some metals' were off by as large a share or more. A small shift whose initial- and final-state parts nearly cancel can be off by a larger one. A member with unlike atoms of an element gives the sort that its note names. Unless the quantity names an element, that atom can be of another element from one member to the next, as the one that binds comes first. Outside metals each face has its own zero, its vacuum level, so a change of binding energy between faces includes that of their potentials, and spectra wouldn't show it as it stands. Members can differ in their site and coverage, and their own records have the known errors."], "members": [{"member": "bare Ti(0001)", "note": "2p3/2 of surface Ti bonded to 9 Ti, and to O and C of the species; its sort is unchecked against measurements", "r²SCAN": 0.04, "RPBE": 0.05, "PBEsol": 0.04}, {"member": "bare Ru(0001)", "note": "3d5/2 of surface Ru bonded to H and 9 Ru, and to C of the species", "r²SCAN": -0.16, "RPBE": -0.15, "PBEsol": -0.16}, {"member": "bare Rh(111)", "note": "3d5/2 of surface Rh bonded to H and 9 Rh, and to C of the species", "r²SCAN": 0.15, "RPBE": 0.1, "PBEsol": 0.05}], "agreement": {"margin": 0.1, "all methods": {"on_each_member's_sign": {"agree": 1, "disagree": 0, "too_close_to_tell": 2}, "on_each_pair's_order": {"agree": 2, "disagree": 0, "too_close_to_tell": 1}}, "RPBE against r²SCAN": {"on_each_member's_sign": {"agree": 1, "disagree": 0, "too_close_to_tell": 2}, "on_each_pair's_order": {"agree": 2, "disagree": 0, "too_close_to_tell": 1}, "mean_difference": -0.01, "mean_absolute_difference_as_percent_of_the_mean_size": 20.0, "mean_absolute_difference_in_changes_between_members_as_percent_of_their_mean_size": 19.4}, "PBEsol against r²SCAN": {"on_each_member's_sign": {"agree": 1, "disagree": 0, "too_close_to_tell": 2}, "on_each_pair's_order": {"agree": 2, "disagree": 0, "too_close_to_tell": 1}, "mean_difference": -0.0333, "mean_absolute_difference_as_percent_of_the_mean_size": 28.6, "mean_absolute_difference_in_changes_between_members_as_percent_of_their_mean_size": 32.3}}}, {"quantity": "shift from free HCOOH's O bonded to H and C, in eV", "methods_and_checks": ["Plane-wave PAW DFT in VASP 6.6.1, as the difference of total energies with and without a core hole, corrected on a surface for the hole's periodic images. Each functional takes the same structure, which r²SCAN+rVV10 in our DFT code relaxed, mostly from a learned potential's proposal. Each element's binding energies are tied to one measured line, so the functionals' agreement on their size shows little, and it's their changes between members that test them. The runs have a frozen core, and on our test molecules r²SCAN's 2p shifts of Al, Si, P and S were on average 6 to 7% larger than all-electron PySCF's, by up to 0.6 eV, and some metals' were off by as large a share or more. A small shift whose initial- and final-state parts nearly cancel can be off by a larger one. A member with unlike atoms of an element gives the sort that its note names. Unless the quantity names an element, that atom can be of another element from one member to the next, as the one that binds comes first. Outside metals each face has its own zero, its vacuum level, so a change of binding energy between faces includes that of their potentials, and spectra wouldn't show it as it stands. Members can differ in their site and coverage, and their own records have the known errors."], "members": [{"member": "bare Ru(0001)", "note": "1s of O in CHO2, bonded to H and C; counted from free HCOOH's O bonded to H and C", "r²SCAN": -2.49, "RPBE": -2.6, "PBEsol": -2.4}, {"member": "bare Rh(111)", "note": "1s of O in CHO2, bonded to H and C; counted from free HCOOH's O bonded to H and C", "r²SCAN": -2.78, "RPBE": -2.85, "PBEsol": -2.68}], "agreement": {"margin": 0.1, "all methods": {"on_each_member's_sign": {"agree": 2, "disagree": 0}, "on_each_pair's_order": {"agree": 1, "disagree": 0}}, "RPBE against r²SCAN": {"on_each_member's_sign": {"agree": 2, "disagree": 0}, "on_each_pair's_order": {"agree": 1, "disagree": 0}, "mean_difference": -0.09, "mean_absolute_difference_as_percent_of_the_mean_size": 3.4, "mean_absolute_difference_in_changes_between_members_as_percent_of_their_mean_size": 13.8}, "PBEsol against r²SCAN": {"on_each_member's_sign": {"agree": 2, "disagree": 0}, "on_each_pair's_order": {"agree": 1, "disagree": 0}, "mean_difference": 0.095, "mean_absolute_difference_as_percent_of_the_mean_size": 3.6, "mean_absolute_difference_in_changes_between_members_as_percent_of_their_mean_size": 3.4}}}]}